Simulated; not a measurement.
{"formula": "Rb4Cu3HgF12", "space_group": "Im-3m", "property": "magnetic ground state among collinear orders", "method": {"name": "r²SCAN+U (U = 3 eV on Cu)", "program": "dft", "known_error": "It can choose the wrong order, or give one to a crystal that really has none, and on three antiferromagnets of divalent Cu in our tests, r²SCAN with a U made the strongest coupling 1.3 to 1.9 times the measured one. Its competing phases and elements may have used any of our builds. Put on one zero, their energies agreed within 0.13 meV per atom in nine of ten, but about one magnetic run in fifty ended in another state."}, "notes": ["The moments are spins alone, and a site's is that within a sphere whose radius is about 0.4 of its atom's shortest bond.", "A label such as F2 counts that element's sites, in the structure's order.", "The values with spin–orbit coupling rest on a further run, with no atom moved and the spins started along c. All the others leave it out.", "In our tests on five chlorides and bromides, the gap in r²SCAN with a U was up to 1.5 eV too narrow. We have tested no fluoride, whose gap may be several eV too narrow."], "caution": "Some of these results are doubtful; see the notes after them.", "structure": {"cell": {"a": 8.39}, "sites": [["Rb", "8c", 0.25, 0.25, 0.25], ["Cu", "6b", 0, 0.5, 0.5], ["Hg", "2a", 0, 0, 0], ["F", "12d", 0.25, 0, 0.5], ["F", "12e", 0.2712, 0, 0]], "relaxed_in": "r²SCAN+U (U = 3 eV on Cu)", "starting_structure": "a calculated one from the Alexandria database"}, "values": {"magnetic_order": "ferrimagnetic", "kind_of_order_is_decided_in_this_method": false, "net_moment_μB_per_formula_unit": 1.0, "magnetisation_T": 0.039, "site_moments_μB": {"Cu": [0.81, -0.8], "F2": [0.04, -0.03]}, "with_spin_orbit": {"sizes_of_spin_moments_μB": {"Cu": 0.81}, "net_spin_moment_μB_per_formula_unit": 1.0}, "without_it_on_the_same_k_points": {"sizes_of_spin_moments_μB": {"Cu": 0.81}, "net_spin_moment_μB_per_formula_unit": 1.0}, "list_of_orders": [{"order": "spins opposed in 1/3 of the Cu–Cu pairs at 4.20 Å", "energy_meV_per_magnetic_atom": -7.8}, {"order": "the ground state's order (spins opposed in 2/3 of the Cu–Cu pairs at 4.20 Å)", "energy_meV_per_magnetic_atom": -7.7}, {"order": "parallel spins", "energy_meV_per_magnetic_atom": 0}, {"order": "spins opposed in all of the Cu–Cu pairs at 4.20 Å", "energy_meV_per_magnetic_atom": 0.5}]}, "ground_state": {"method": "r²SCAN+U", "program": "dft", "energy_above_hull_meV_per_atom": 28}, "notes_on_the_results": {"notes": ["By their coarse meshes of k-points, the list's energies can be several meV off.", "The magnetic order is undecided, since the lowest states are too close to rank with confidence. One of them has opposed spins and no net moment, and the values are for another. Spins are opposed in 2/3 of the Cu–Cu pairs at 4.20 Å and in 2/3 at 5.93 Å. The pairs that F bridges at over 140° are Cu–F–Cu at 4.20 Å (180°), 2/3 opposed.", "No state is clearly lower than this one, of those found from five collinear starts. The list's distances and energies, per Cu, are from rougher runs with fewer k-points, on the structure relaxed from parallel spins. With the full k-points, and relaxed only where that promised a gain, this state lies 7.7 meV per Cu below parallel spins. Relaxing this order promised next to no gain, so its structure is the one to which the parallel start relaxed. The list leaves out the state without moments, which lies at +706.", "The electrons with a U may settle in several states, and this is the lowest that a search found in this cell."]}}